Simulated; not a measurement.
{"title": "A matched pair for the selective deposition of Al: AlHMe₂, with no inhibitor, on Ru(0001) and on SiO₂", "precursor": "AlHMe₂ [hydridodimethylaluminium]", "co-reactant": "H₂ [hydrogen]", "series": ["Selective deposition: each precursor, with no inhibitor, on two surfaces. The first is bare Ru(0001), and the second is amorphous SiO₂ with 4.1 OH per nm²"], "method": "Plane-wave PAW DFT, on periodic slabs. Learned potentials quenched any glass and proposed the poses and paths, and r²SCAN+rVV10 refined the lowest, so it gives the structures, bond lengths and charges. The other functionals' energies are single points on those structures, with hybrids only where the slab has a gap. A lower pose or path may exist, and only a few sorts of first reaction were searched.", "known_errors": "Such calculations failed our test of whether they predict a measured selectivity. A kinetic rule, which we fixed beforehand, turned their energies into a call of growth on one surface, on the other, or with no selectivity. It was right for 22 of 50 published cases (44%), where always saying “no selectivity” is right for 25. Of the 25 selective cases it got 6 and had 3 backwards, and it called 9 of the other 25 selective. Where all the functionals agreed it was right for 19 of 38. On 24 further cases it got 11, as does that same guess. This tests the slabs, the energies and that rule together, and says nothing of any one energy's accuracy. The simpler comparisons of rates that are given here weren't tested themselves, and neither they nor the methods' agreement should be read as a forecast of whether or where a film grows. Each surface is one small, ideal patch, which is taken to stay as it is. A rate is that of the most reactive site that was found, however scarce, so a face with few such sites can seem as reactive as one with many. Steps, grain boundaries, dirt, later reactions, the precursor's decomposition in the gas and the growth of nuclei are left out, so a ratio of first steps' rates isn't a film's selectivity. This method's transition states missed our check against measurements: r²SCAN+rVV10 put 18 of 19, mostly of small molecules on silicon and metals, lower against the gas than experiments do, and was off by 0.38 eV on average (76% of their mean size, or 3.7 decades in a rate at 250 °C), and rev-vdW-DF2 by 0.30 eV (59%). A second check judged r²SCAN+rVV10's mean errors by pass marks that we fixed beforehand. Its measurements are mostly of small molecules, and its desorptions mostly of weakly bound ones, near 200 K. The 55 free-energy barriers to desorption from metals were 22% off, mostly too high, which passes, but is no better than guessing one value for all (rev-vdW-DF2 was 30% off, mostly too low, and misses). Without Au and Ag r²SCAN+rVV10's error is 32%, which would miss. The 31 on bare oxides and graphite were 18% off, which passes (rev-vdW-DF2 was 29% off, and misses). The 20 prefactors of desorption were 1.5 decades off, mostly too high, which only just passes, but is no better than guessing one value for all. The 16 free-energy barriers to a first reaction on metals were 26% off, mostly too low, which misses (rev-vdW-DF2 was 26% off, mostly too low, and misses). The 14 free-energy barriers to a layer's decomposition on metals were 51% off, mostly too high, which misses, and is no better than guessing one value for all (rev-vdW-DF2 was 50% off, and misses). The worst was four times too high, in a perfect layer that left its fragments no free site, and 3 more layers gave no value. The 10 chances that a precursor reacts at a collision were 4.2 decades off, too high in 8, which misses, and is no better than guessing one value for all (rev-vdW-DF2 was 4.0 decades off, too high in 8, and misses). About half of those references are our estimates from the dose that saturates a face, whereas the calculation is for its best site. The 12 chances that H₂ or CH₄ reacts at a collision with a metal were 1.6 decades off, too high in 12, which passes (rev-vdW-DF2 was 1.0 decades off, too high in 10, and passes). The 43 full layers' densities were 27% off, which misses. On metals the outcome was right for 42 of 43 molecules that react on heating, and 18 of 27 that leave whole, which misses. Another 5 of its slowest cases hadn't ended. No rate was checked for a precursor of Mo, Ru or Hf, on a native oxide, or for any precursor on a layer. The SiO₂ slab isn't in its lowest form. The values here count from the slab as it was prepared, unless they say otherwise.", "definitions": "Energies are electronic ones, in eV, with no zero-point term. A binding energy, a top and a reaction energy count from the surface and the molecule apart, and are negative where they lie lower. A reaction's top is its highest saddle, or what stands in for one, and its products may lie higher still. Its barrier is that top above the whole molecule's bound state, as it's given. No barrier was searched between that state and the gas or a path's start, so the desorption barrier is taken as the binding's size. A reaction's values are those of the site where its path was followed, and its product may lie lower at another. A table of the fastest reaction's rates takes each method's own fastest at each temperature. A star marks what is bound to the surface, and ·H a molecule or ligand that has taken up a hydrogen.", "rates": {"about": "Rates are by transition-state theory, from each named method's energies on r²SCAN+rVV10's structures, with a value for each temperature. The spread is the range of the methods' logarithms. rev-vdW-DF2 and optB88-vdW are close kin, so their agreement shows little. Gases are ideal, with their translation, rigid rotation, symmetry number and spin. Calculated vibrations are r²SCAN+rVV10's harmonic ones, of the whole molecule and of the surface's light atoms that it engages. A small imaginary one counts as real, and any under 50 cm⁻¹ is raised to that. Estimated vibrations come from a rule of ours, which turns a gas's rigid motions into soft vibrations and is fitted to calculated ones, so their prefactors are only typical ones. On 919 calculated states, most of them outside that fit, it misses the free energy's thermal part by 12% on average (about 13-fold in a rate at 280 °C), and by far more with bulky ligands, so it's shifted to match a like calculated state where there is one. Every site is taken to cover 0.2 nm², to match the calculated one, to ignore its neighbours and to trap each molecule that strikes it while it's empty. Desorption follows from that by detailed balance. “At once” marks a constant over kT/h, about 10¹³ s⁻¹, where this theory fails and no spread is given. A reaction's rate is how fast an unreacted site is converted for good, if that were its only reaction. A product can fall back until its by-product leaves, or until a further step uses it up, which is assumed to take a second. Only the time that a site spends unreacted is counted, so a rate can exceed that step's. A reaction with no barrier, whose product lies below the bound molecule, is taken straight from the gas, with no wait as that molecule, so its rate is an upper limit. An H atom that splits off an arriving molecule on a metal is assumed not to return. The rate includes the wait for a molecule, so it can't exceed the collisions, and methods that all reach that limit may still differ on the barrier. Tunnelling, other conformers and a weakly bound molecule's free gliding are left out, so the spread isn't the whole error. These are single steps on an ideal face, and not rates of growth.", "celsius": [150, 250, 350], "pressures_Pa": {"precursor": 10, "co-reactant": 100}}, "surfaces": {"Ru(0001)": {"is": "bare Ru(0001)", "work_function_eV": {"r²SCAN+rVV10": 5.15}}, "SiO₂": {"is": "amorphous SiO₂ with 4.1 OH per nm²", "note": "This is one patch of 1.5 nm² of one glass, whose sites differ from each other and from other patches'. It has strained small rings, and hollows about 5 Å deep.", "slab's_band_edges_from_the_vacuum_eV": {"r²SCAN+rVV10": {"highest_filled": -8.15, "lowest_empty": -1.93}, "HSE06-D3(BJ)": {"highest_filled": -9.09, "lowest_empty": -1.75}}}}, "precursor_on_the_clean_surfaces": {"Ru(0001)": {"cell": "1.01 nm², 64 atoms before the gas, 3×3 k-points and 510 eV", "whole_molecule": {"held_by": "3 bonds between its Al and the face's Ru and 1 bond between its H and the face's Ru", "shortest_distances_Å": {"its Al to the face's Ru": 2.47, "its H to the face's Ru": 1.71}, "its_most_stretched_bond": "Al–H, by 15%", "bader_charge_of_the_bound_molecule_e": 0.43, "binding_energy_eV": {"r²SCAN+rVV10": -2.99, "rev-vdW-DF2": -2.5, "optB88-vdW": -2.35, "spread": "0.64 eV (21%)"}, "vibrations": "calculated", "desorption": {"log10_prefactor_per_second_at_250_C": 18.8, "log10_rate_constant_per_second": {"r²SCAN+rVV10": [-16.2, -9.5, -5.0], "rev-vdW-DF2": [-10.3, -4.7, -1.0], "optB88-vdW": [-8.6, -3.4, 0.2], "spread": [7.6, 6.1, 5.2]}}}, "fastest_reaction_by_r²SCAN+rVV10_at_250_C": {"equation": "AlHMe₂ → AlHMe* + Me*", "doubts": ["Some of these results are doubtful; see the notes after them."], "sort": "scission of its Al–Me bond", "bader_charge_of_the_gas's_atoms_at_its_end_e": 0.55, "reaction_energy_eV": {"r²SCAN+rVV10": -3.74, "rev-vdW-DF2": -3.33, "optB88-vdW": -3.1, "spread": "0.64 eV (17%)"}, "vibrations": "calculated", "notes_on_the_results": {"doubts": ["No barrier was found on the path to its product, so its rate is an upper limit.", "Its reaction energy is that of a lower form of the product, to which no way was calculated."]}}, "log10_rate_of_the_fastest_reaction_per_site_per_second": {"r²SCAN+rVV10": [4.5, 4.5, 4.4], "rev-vdW-DF2": [4.5, 4.5, 4.4], "optB88-vdW": [4.5, 4.5, 4.4], "spread": [0.0, 0.0, 0.0]}, "other_reactions": [{"equation": "AlHMe₂ → AlCH₄* + CH₂* + H*, in which further bonds part too", "r²SCAN+rVV10": {"reaction_energy_eV": -3.99}, "notes_on_the_results": {"doubts": ["No path was found.", "Bonds other than its own changed too, and the energies include that."]}}, {"equation": "AlHMe₂ → AlCH₃* + H* + CH₃*, in which further bonds part too", "doubts": ["Some of these results are doubtful; see the notes after them."], "r²SCAN+rVV10": {"reaction_energy_eV": -3.79}, "notes_on_the_results": {"doubts": ["No path was found.", "Bonds other than its own changed too, and the energies include that.", "Its reaction energy is that of a lower form of the product, to which no way was calculated."]}}]}, "SiO₂": {"cell": "1.45 nm², 101 atoms before the gas, 1×1 k-points and 540 eV", "doubts": ["Some of these results are doubtful; see the notes after them."], "whole_molecule": {"held_by": "1 bond between its Al and the face's O and 2 dihydrogen bonds between its H and the face's H", "shortest_distances_Å": {"its Al to the face's O": 1.94, "its H to the face's H": 1.74}, "its_most_stretched_bond": "Al–H, by 4%", "bader_charge_of_the_bound_molecule_e": 0.09, "binding_energy_eV": {"r²SCAN+rVV10": -1.38, "rev-vdW-DF2": -1.2, "optB88-vdW": -1.3, "HSE06-D3(BJ)": -1.37, "ωB97M-V": -1.26, "spread": "0.18 eV (13%)"}, "vibrations": "calculated", "desorption": {"log10_prefactor_per_second_at_250_C": 18.2, "log10_rate_constant_per_second": {"r²SCAN+rVV10": [2.8, 5.7, 7.7], "rev-vdW-DF2": [4.9, 7.5, 9.2], "optB88-vdW": [3.8, 6.5, 8.4], "HSE06-D3(BJ)": [3.0, 5.9, 7.9], "ωB97M-V": [4.2, 6.9, 8.7], "spread": [2.1, 1.8, 1.5]}}}, "fastest_reaction_by_r²SCAN+rVV10_at_250_C": {"equation": "O–H* + AlHMe₂ → O–AlHMe* + CH₄", "sort": "exchange of its Me with the face's O–H", "lengths_at_its_top_Å": {"O–H, parting": 1.11, "Al–C, parting": 2.05, "H–C, forming": 1.56, "Al–O, forming": 1.82}, "barrier_eV": {"r²SCAN+rVV10": 0.35, "rev-vdW-DF2": 0.34, "optB88-vdW": 0.38, "HSE06-D3(BJ)": 0.41, "ωB97M-V": 0.52, "spread": "0.18 eV (51%)"}, "top_eV": {"r²SCAN+rVV10": -1.03, "rev-vdW-DF2": -0.86, "optB88-vdW": -0.92, "HSE06-D3(BJ)": -0.95, "ωB97M-V": -0.74, "spread": "0.29 eV (28%)"}, "reaction_energy_with_the_by_product_in_the_gas_eV": {"r²SCAN+rVV10": -2.87, "rev-vdW-DF2": -2.67, "optB88-vdW": -2.78, "HSE06-D3(BJ)": -2.78, "ωB97M-V": -2.77, "spread": "0.20 eV (7%)"}, "desorption_barrier_of_the_by_product_eV": "The products lie under 0.1 eV higher apart than where the path ended, which may be a strained state.", "vibrations": "calculated", "log10_prefactor_per_second_at_250_C": 12.4}, "log10_rate_of_the_fastest_reaction_per_site_per_second": {"r²SCAN+rVV10": [4.5, 4.5, 4.4], "rev-vdW-DF2": [4.5, 4.5, 4.4], "optB88-vdW": [4.5, 4.5, 4.4], "HSE06-D3(BJ)": [4.5, 4.5, 4.4], "ωB97M-V": [4.5, 4.5, 4.3], "spread": [0.0, 0.0, 0.1]}, "other_reactions": [{"equation": "AlHMe₂ → AlC₂H₆* + H*", "r²SCAN+rVV10": {"top_eV": -0.18, "reaction_energy_eV": -2.22}}, {"equation": "O–H* + AlHMe₂ → O–AlMe₂* + H₂", "notes_on_the_results": {"doubts": ["No path was found."]}}], "notes_on_the_results": {"doubts": ["No result was reached for exchange of its H with the face's O–H, which might be fast."]}}}, "co_reactant_on_the_clean_surface": {"Ru(0001)": {"cell": "1.01 nm², 64 atoms before the gas, 3×3 k-points and 510 eV", "doubts": ["Some of these results are doubtful; see the notes after them."], "whole_molecule": {"held_by": "2 bonds between its H and the face's Ru", "shortest_distances_Å": {"its H to the face's Ru": 1.7}, "its_most_stretched_bond": "H–H, by 28%", "bader_charge_of_the_bound_molecule_e": -0.07, "binding_energy_eV": {"r²SCAN+rVV10": -0.68, "rev-vdW-DF2": -0.51, "optB88-vdW": -0.43, "spread": "0.25 eV (37%)"}, "vibrations": "calculated", "desorption": {"log10_prefactor_per_second_at_250_C": 14.7, "log10_rate_constant_per_second": {"r²SCAN+rVV10": [7.1, 8.5, 9.5], "rev-vdW-DF2": [9.1, 10.2, 10.9], "optB88-vdW": [10.1, 11.0, 11.6], "spread": [3.0, 2.5, 2.1]}}}, "fastest_reaction_by_r²SCAN+rVV10_at_250_C": {"equation": "H₂ → H* + H*", "doubts": ["Some of these results are doubtful; see the notes after them."], "sort": "scission of its H–H bond", "lengths_at_its_top_Å": {"H–H, parting": 1.17}, "bader_charge_of_the_gas's_atoms_at_its_end_e": -0.56, "barrier_eV": {"r²SCAN+rVV10": 0.02, "rev-vdW-DF2": 0.03, "optB88-vdW": 0.04, "spread": "0.02 eV"}, "top_eV": {"r²SCAN+rVV10": -0.66, "rev-vdW-DF2": -0.48, "optB88-vdW": -0.38, "spread": "0.28 eV (42%)"}, "reaction_energy_eV": {"r²SCAN+rVV10": -1.38, "rev-vdW-DF2": -1.17, "optB88-vdW": -1.04, "spread": "0.34 eV (25%)"}, "vibrations": "calculated", "notes_on_the_results": {"doubts": ["By r²SCAN+rVV10 at 250 °C its H could return within a second, so its rate holds only if that H is carried off."]}}, "log10_rate_of_the_fastest_reaction_per_site_per_second": {"r²SCAN+rVV10": [6.3, 6.2, 6.2], "rev-vdW-DF2": [6.3, 6.2, 6.2], "optB88-vdW": [6.3, 6.2, 6.2], "spread": [0.0, 0.0, 0.0]}, "notes_on_the_results": {"doubts": ["The bound molecule has a bond far longer than in the gas (H–H, by 28%), so it's only loosely called whole."]}}}, "comparison": {"about": "These are calculated steps on ideal slabs, and no forecast of whether or where a film grows, even where the methods agree. A rule that we built on such steps called 22 of 50 published cases of selective deposition rightly (44%), where always saying “no selectivity” gets 25. What follows comes from the same states as the rates above. The precursor's uptake is how often an empty site gains it for at least a second. Where the bound molecule stays that long, every collision is assumed to count, less any that a calculated saddle before that state turns back. Otherwise it's the collisions times the chance of its likeliest reaction that leaves its central atom there. It has a range where a product can fall back or carry that atom off, or where the whole molecule, if it ignored its neighbours, would fill most sites but leaves within a second, as the further step that uses that state up takes a second or no time. Where r²SCAN+rVV10 has a by-product leave within that second, its calculated exit is the further step, and gives no range.", "log10_of_the_precursor's_uptake_on_Ru(0001)_over_that_on_SiO₂": {"r²SCAN+rVV10": [0.0, 0.0, 0.0], "rev-vdW-DF2": [0.0, 0.0, 0.0], "optB88-vdW": [0.0, 0.0, 0.0], "spread": [0.0, 0.0, 0.0]}, "at_250_C": "By r²SCAN+rVV10, on Ru(0001) the precursor binds by 3.0 eV and stays, and is assumed to be taken up at every collision, which is an upper limit, as any barrier on its way in is left out. On SiO₂ the precursor is taken up by reacting (O–H* + AlHMe₂ → O–AlHMe* + CH₄), at about 10^4 s⁻¹. Its calculated uptake is within tenfold on the two by all 3 methods. It's over 1 s⁻¹ on both by all 3 methods."}}